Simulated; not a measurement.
{"formula": "Ba2SrWO6", "space_group": "R-3", "property": "point defect", "of": {"defect": "Sr on Ba's site"}, "method": {"name": "DD-RSH-CAM supercell at one k-point, with the atoms held where r²SCAN left them after a search in PBEsol, and corrected for its size", "program": "VASP 6.6.1, with our DFT code for the band gap and the permittivities, and pydefect 0.10.1 for the correction"}, "notes": ["Charges from +2 to −2 were calculated, in a supercell of 60 atoms whose images lie 10.4 Å apart. There, at one mean-value k-point, away from Γ, VASP relaxed 17 defect structures with PBEsol, and then, with r²SCAN, the best at each charge that the defect held. A relaxation stops, often at its first step in the second functional, once it is predicted to gain under 4 meV more in the first or 8 meV in the second, and that gain is counted. One that runs out of steps may have up to 50 meV left. The size correction (after Kumagai and Oba) uses a static permittivity of 21 to 43 by axis.", "An electron that might trap itself beside it wasn't sought. This Sr has no valence electron left to give once the defect's charge is 0, so at +2 the further holes are on the host's atoms. Only the nearest neighbours are listed, so longer bonds may be left out.", "The remaining notes are on the crystal's structure and ground state.", "In a wide-gap oxide of Ti, V, Nb, Ta, Mo or W, the gap in r²SCAN is typically 0 to 15% below the measured edge of absorption, by our tests."], "caution": "Some of these results are doubtful; see the notes after them.", "structure": {"cell": {"a": 6.125, "c": 14.634}, "sites": [["Ba", "6c", 0, 0, 0.2525], ["Sr", "3a", 0, 0, 0], ["W", "3b", 0, 0, 0.5], ["O", "18f", 0.0444, 0.4612, 0.2426]], "relaxed_in": "r²SCAN", "starting_structure": "a calculated one from the Materials Project"}, "values": {"host_band_gap_eV": 5.75, "stable_charges": [2, 0], "transition_levels": [{"charges": "+2/0", "above_valence_band_eV": 1.99, "below_conduction_band_eV": 3.76}]}, "ground_state": {"method": "r²SCAN", "program": "our DFT code", "energy_above_hull_meV_per_atom": 0, "magnetic_order": "none"}, "notes_on_the_results": {"notes": ["VASP then ran DD-RSH-CAM on three of the defect's structures and on the perfect cell, with the atoms held. Those are the states that were stable in r²SCAN or might become so, and the hybrid hasn't tested any other charge. The valence-band top is the perfect cell's highest level, moved by r²SCAN's step from its k-point to the true top, and the gap of 5.7 eV is DD-RSH-CAM's by our DFT code. These values leave out spin–orbit coupling, which narrows the ground state's gap by 0.02 eV. DD-RSH-CAM's share of exact exchange falls from 100% at short range to 24% at long range, which is the inverse of the crystal's electronic permittivity, and is half way between at 0.3 Å. Where a band edge is made of d levels whose shell isn't full, DD-RSH-CAM's gap can be far too wide: by 1 to 3 eV in the monoxides from MnO to NiO (Liu et al., 2020, J. Phys.: Condens. Matter 32, 015502). In our tests it is 0.7 eV too wide in TiO₂, whose shell is empty, and in LiCoO₂, whose cobalt has no moment, it is 6.5 eV where HSE06 gives 4.2.", "As the Fermi level rises through the gap, the defect's charge goes from +2 to 0. (+2/0) lies 1.99 eV above the valence-band top and 3.76 eV below the conduction-band bottom. It takes more than one electron at once (negative U), and there the charge +1 lies 0.18 eV higher. No negative state was found to be stable in the gap.", "Counting from the valence-band top, the study from r²SCAN's energies, in HSE06's gap of 4.4 eV, has (+2/0) at 0.94 eV. That puts (+2/0) 3.50 eV below HSE06's conduction-band bottom.", "At a charge of 0, it has 6 O at 2.58 to 2.70 Å, where Ba had 9 O at 2.70 to 3.12 Å (of which 3 O are now 3.50 Å away), and lies 0.3 Å off the site. At a charge of +2, it has 9 O at 2.56 to 3.22 Å, where Ba had 9 O at 2.70 to 3.12 Å (of which 1 O is now 3.61 Å away), and lies 0.4 Å off the site, and one O atom has moved 0.9 Å towards the defect's site, and two O have formed a bond of 1.50 Å.", "At a charge of +2, DD-RSH-CAM leaves a force of 0.9 eV/Å, net of any in the perfect cell, on an atom, so that state might gain up to some tenths of an eV by relaxing.", "In the study in r²SCAN, the last hole at a charge of +2 is bound hardly more deeply, if at all, than one that traps itself in the perfect crystal, which gains 0.90 eV with its self-interaction avoided. So it may belong or pass to the host, and that charge may not be stable.", "Another form of this crystal is 1 meV per atom lower, so this one may be unstable to a distortion that this supercell can't hold."], "on_the_method": {"known_error": "This sort of defect wasn't checked systematically, but donors' levels deeper than 0.1 eV were 0.4 eV from measured ones on average, and anion vacancies' 0.2 eV."}}, "run_times": {"this_property": ["Our DFT code, r²SCAN DFPT permittivity and Born charges with their ground state (10 atoms, 4×4×4 k-mesh, further k-points of its own for the field's response): 8 s on 16 vCPUs (AMD EPYC).", "Our DFT code, RPA@r²SCAN dielectric matrix at one q-point with its ground state (10 atoms, 4 k-points, 661 empty bands, 150 eV screening cutoff): 9 s on 16 vCPUs (AMD EPYC).", "Our DFT code, DD-RSH-CAM single point (10 atoms, 3×3×3 k-mesh): 16 s on 16 vCPUs (AMD EPYC).", "Our DFT code, DD-RSH-CAM's screened stand-in single point with band energies (10 atoms, 3×3×3 k-mesh, bands at 2 k-points): 30 s on 16 vCPUs (AMD EPYC).", "Our DFT code, r²SCAN single point (10 atoms, 4×4×4 k-mesh): 7 s on 4 vCPUs (AMD EPYC).", "Our DFT code, HSE06 single point with band energies (10 atoms, 3×3×3 k-mesh, bands at 2 k-points): 21 s on 16 vCPUs (AMD EPYC).", "Our DFT code, r²SCAN single point with band energies (10 atoms, 5×5×5 k-mesh, bands at 4 k-points): 6 s on 4 vCPUs (AMD EPYC).", "Our DFT code, r²SCAN DFPT Γ-point phonons, permittivity and Born charges with their ground state (10 atoms, 4×4×4 k-mesh, further k-points of its own for the field's response): 17 s on 16 vCPUs (AMD EPYC).", "pydefect, finite-size charge corrections, 17 runs: 2 to 4 s each on 4 vCPUs, summing to 41 s.", "Its runs, timed or not, include those on the perfect crystal, and the semilocal search for the defect's structures."]}}